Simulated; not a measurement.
{"formula": "TlIO3", "space_group": "R3m", "property": "infrared spectrum", "method": {"name": "r²SCAN, from the harmonic vibrations at Γ and the Born charges", "program": "dft", "known_error": "In our tests of r²SCAN on 200 measured infrared and Raman lines of 41 crystals, half of the frequencies were within 1.6% and nine in ten within 7%, soft ones worst, but no intensity was compared with a measurement."}, "notes": ["By symmetry, the optical modes are 3A1 + 4E, seen in both Raman and infrared spectra; and A2, seen in neither.", "Only a few kinds of bond are examined in naming a mode's motion, so it may also stretch others.", "The lines are at their harmonic, transverse frequencies. Stability away from Γ wasn't calculated. Intensities are areas, averaged over directions and for a mole of the formula as it's written. A relative one has the largest as 100, and is null where symmetry forbids the line. Brackets give the direction of the field that is absorbed. Only the main shares of the kinetic energy are given.", "The values leave out spin–orbit coupling.", "The remaining notes are on the crystal's structure and ground state.", "The gap in r²SCAN is typically 20 to 30% too narrow, by our tests.", "With spin–orbit coupling a gap in r²SCAN is usually too narrow, so it needn't be nearer the real one than the gap without."], "structure": {"cell": {"a": 6.311, "c": 8.069}, "sites": [["Tl", "3a", 0, 0, 0], ["I", "3a", 0, 0, 0.4894], ["O", "9b", 0.186, 0.814, 0.2609]], "relaxed_in": "r²SCAN", "starting_structure": "a calculated one from the Materials Project"}, "values": {"infrared_active_lines": 7, "strongest_line_cm-1": 703, "its_intensity_km_per_mol": 1974, "total_intensity_km_per_mol": 2894, "highest_polar_longitudinal_frequency_cm-1": 787, "lines": [{"frequency_cm-1": 42, "symmetry": "E (⊥ c)", "relative_intensity": 8, "raman_active": true, "kinetic_energy": "Tl 44%, I 30%, O 26%"}, {"frequency_cm-1": 53, "symmetry": "A1 (∥ c)", "relative_intensity": 2, "raman_active": true, "kinetic_energy": "Tl 46%, I 38%, O 15%"}, {"frequency_cm-1": 117, "symmetry": "A2", "relative_intensity": null, "raman_active": false, "kinetic_energy": "O 100%", "motion": "turns IO₃ groups"}, {"frequency_cm-1": 141, "symmetry": "E (⊥ c)", "relative_intensity": 6, "raman_active": true, "kinetic_energy": "O 83%, I 16%", "motion": "turns IO₃ groups"}, {"frequency_cm-1": 282, "symmetry": "E (⊥ c)", "relative_intensity": 8, "raman_active": true, "kinetic_energy": "O 92%", "motion": "bends IO₃ groups"}, {"frequency_cm-1": 324, "symmetry": "A1 (∥ c)", "relative_intensity": 14, "raman_active": true, "kinetic_energy": "O 80%, I 20%", "motion": "bends IO₃ groups"}, {"frequency_cm-1": 703, "symmetry": "E (⊥ c)", "relative_intensity": 100, "raman_active": true, "kinetic_energy": "O 87%", "motion": "stretches I–O antisymmetrically"}, {"frequency_cm-1": 747, "symmetry": "A1 (∥ c)", "relative_intensity": 10, "raman_active": true, "kinetic_energy": "O 92%", "motion": "stretches I–O symmetrically"}]}, "ground_state": {"method": "r²SCAN", "program": "dft", "energy_above_hull_meV_per_atom": 0, "magnetic_order": "none"}, "notes_on_the_results": {"notes": ["The Born charges, as means over directions and each element's atoms, are 1.88 for Tl, 3.88 for I and −1.92 for O. A line's dipole needn't follow from the mean Born charges, since their principal values run from 2.78 to 4.43 for I and from −3.15 to −1.30 for O."]}, "run_times": {"this_property": ["r²SCAN DFPT Γ-point phonons, permittivity and Born charges with their ground state (5 atoms, 108 k-points, further k-points of its own for the field's response): 22 s on 4 vCPUs (AMD EPYC).", "r²SCAN DFPT Γ-point phonons with their ground state (5 atoms, 500 k-points): 12 s on 16 vCPUs (AMD EPYC).", "Together these used 4.7 vCPU-minutes."]}}